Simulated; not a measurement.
{"formula": "Pt2In14Ga3O8F15", "space_group": "R-3", "property": "relaxed structure and formation energy", "method": {"name": "r²SCAN", "program": "dft", "known_error": "On oxides and halides in our tests, it missed measured formation enthalpies by 0.07 eV per atom and volumes by 1% on average. Its competing phases and elements may have used any of our builds. Put on one zero, their energies agreed within 0.13 meV per atom in nine of ten, but about one magnetic run in fifty ended in another state."}, "notes": ["The values with spin–orbit coupling rest on a further run, with no atom moved. All the others leave it out.", "The hull is built from a list of measured and predicted phases of these elements, in the same method. Most of those were relaxed by a learned potential and then loosely by DFT, which in a few left the potential's cell as it was.", "In our tests the cohesive energies of 22 transition metals missed by 0.4 eV per atom on average, and a compound carries its elements' errors in proportion.", "A label such as In1 counts that element's sites, in the structure's order.", "Our list of phases has no other structure of this formula, so none was compared.", "The relaxed crystal is itself among the listed phases, one from the Materials Project.", "In our tests on compounds of Rh, Ir, Pd, Pt or Au with oxygen or a halogen, the gap in r²SCAN was typically 30 to 50% narrower than HSE06's, which may itself be too wide."], "structure": {"cell": {"a": 7.112, "c": 45.682}, "sites": [["Pt", "6c", 0, 0, 0.1032], ["In", "6c", 0, 0, 0.3502], ["In", "18f", 0.0051, 0.4735, 0.4038], ["In", "18f", 0.0062, 0.5016, 0.1965], ["Ga", "3a", 0, 0, 0], ["Ga", "6c", 0, 0, 0.2001], ["O", "6c", 0, 0, 0.241], ["O", "18f", 0.0502, 0.5259, 0.8527], ["F", "3b", 0, 0, 0.5], ["F", "6c", 0, 0, 0.4457], ["F", "18f", 0.0143, 0.4786, 0.9479], ["F", "18f", 0.093, 0.6139, 0.643]], "relaxed_in": "r²SCAN", "before_relaxation": {"source": "a calculated one from the Materials Project", "space_group": "R-3", "cell": {"a": 7.133, "c": 45.736}, "sites": [["Pt", "6c", 0, 0, 0.1035], ["In", "6c", 0, 0, 0.3512], ["In", "18f", 0.0045, 0.4882, 0.404], ["In", "18f", 0.0063, 0.5025, 0.1966], ["Ga", "3a", 0, 0, 0], ["Ga", "6c", 0, 0, 0.2], ["O", "6c", 0, 0, 0.2412], ["O", "18f", 0.0498, 0.5252, 0.8527], ["F", "3b", 0, 0, 0.5], ["F", "6c", 0, 0, 0.4458], ["F", "18f", 0.0054, 0.4887, 0.9469], ["F", "18f", 0.0824, 0.5718, 0.6431]]}}, "values": {"formation_energy_eV_per_atom": -2.104, "energy_above_hull_meV_per_atom": 0, "cohesive_energy_eV_per_atom": 4.23, "band_gap_eV": 2.53, "gap_is_direct": true, "least_direct_gap_eV": 2.53, "density_g_per_cm3": 6.52, "volume_Å3_per_atom": 15.88, "magnetic_order": "none", "formation_energy_with_spin_orbit_eV_per_atom": -2.099, "band_gap_with_spin_orbit_eV": 2.47, "least_direct_gap_with_spin_orbit_eV": 2.5, "dimensions_of_bonding": 3, "is_polar": false, "nearest_neighbours_Å": {"Ga–O": 1.86, "Ga–F": 1.89, "In–F": 2.17, "In–O": 2.26, "Pt–In": 2.58}, "neighbours": {"Pt": "6 In (3 at 2.58 and 3 at 2.59 Å) [octahedron, angles 88 to 94°]", "In1": "6 F (3 at 2.69 and 3 at 3.14 Å) [3 more F at 3.25 Å]", "In2": "3 F (1 at 2.17, 1 at 2.18 and 1 at 2.24 Å), 1 O at 2.26 Å and 1 Pt at 2.58 Å [InF₃O, all to one side, with angles of 72 to 132°]", "In3": "3 O (1 at 2.26 and 2 at 2.27 Å), 2 F at 2.30 and 2.43 Å and 1 Pt at 2.59 Å", "Ga1": "6 F at 1.89 Å [GaF₆ octahedron]", "Ga2": "4 O (3 at 1.86 and 1 at 1.87 Å) [GaO₄ tetrahedron]", "O1 and O2": "1 Ga at 1.86 to 1.87 Å and 3 In at 2.26 to 2.27 Å", "F1": "6 In at 2.43 Å", "F2": "3 In at 2.30 Å", "F3": "3 In (1 at 2.17, 1 at 2.18 and 1 at 2.69 Å, the nearest two 108° apart)", "F4": "1 Ga at 1.89 Å and 2 In at 2.24 and 3.14 Å"}, "shortest_distances_of_other_pairs_Å": {"In–In": 3.39, "In–Ga": 3.52}, "lowest_mixture_of_other_formulas": [{"formula": "PtIn6Ga2O8", "space_group": "Fm-3m", "share_of_atoms": 0.405, "formation_energy_eV_per_atom": -1.673, "structure_is_from": "the Materials Project"}, {"formula": "InF2", "space_group": "C2/c", "share_of_atoms": 0.321, "formation_energy_eV_per_atom": -2.498, "structure_is_from": "Alexandria"}, {"formula": "InGaF6", "space_group": "R-3", "share_of_atoms": 0.191, "formation_energy_eV_per_atom": -2.859, "structure_is_from": "Alexandria"}, {"formula": "PtIn2", "space_group": "Fm-3m", "share_of_atoms": 0.054, "formation_energy_eV_per_atom": -0.608, "structure_is_from": "the Materials Project"}, {"formula": "PtIn4", "space_group": "R-3m", "share_of_atoms": 0.03, "formation_energy_eV_per_atom": -0.373, "structure_is_from": "our own calculations"}], "energy_above_that_mixture_meV_per_atom": -35}, "notes_on_the_results": {"notes": ["DFT reaches this structure both by itself and after a learned potential has taken the relaxation's first steps. No distortion of lower symmetry was looked for, except any that an order of spins or orbitals brings, so the crystal may be unstable against one.", "Through its 6 F, In1 shares edges with 3 In, and corners with 3 In (In–F–In 135°) and 3 Ga. Through its 1 O and 3 F, In2 shares edges with 3 In, and corners with 1 In (In–F–In 135°) and 2 Ga. Through its 3 O and 2 F, In3 shares faces with 4 In, and corners with 1 In (In–F–In 180°) and 3 Ga. Through its 6 F, Ga1 shares corners with 12 In. Through its 4 O, Ga2 shares corners with 12 In. That count leaves out Pt.", "The formation energy is relative to fcc Pt, tetragonal In, α-Ga, O₂ molecules and F₂ molecules.", "No moments survive from a start with parallel spins.", "The band gap is direct, at the zone-boundary point k = (0, 0.5, 1). Here k is in the reciprocal axes of the conventional cell."]}, "run_times": {"relaxation_and_ground_state": ["The learned potential PET-MAD, first guess at the structure, which DFT may not use (42 atoms): 16 s on 4 vCPUs (AMD EPYC).", "r²SCAN single point, 2 runs (42 atoms, 16 k-points, spin-polarised): 11 to 12 s each on 16 vCPUs (AMD EPYC).", "r²SCAN single point (42 atoms, 16 k-points): 13 s on 4 vCPUs (AMD EPYC).", "r²SCAN relaxation, 4 runs (42 atoms): from 14 s (16 k-points, 6 steps) to 22 s (16 k-points, 8 steps) on 16 vCPUs (AMD EPYC), summing to 71 s.", "r²SCAN single point with band energies, 2 runs (42 atoms, 16 k-points): 16 s (bands at 26 k-points) and 18 s (bands at 24 k-points) on 16 vCPUs (AMD EPYC).", "r²SCAN+SOC single point with band energies (42 atoms, 16 k-points, bands at 7 k-points): 34 s on 16 vCPUs (AMD EPYC).", "Together these used 45 vCPU-minutes."]}}